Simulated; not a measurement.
{"formula": "Y2Ti2O7", "space_group": "Fd-3m", "property": "an insulator's quasiparticle gap, as photoemission measures it", "method": {"name": "G₀W₀, starting from the crystal as relaxed in r²SCAN", "program": "dft", "settings": {"start": "r²SCAN"}, "as_run": ["G₀W₀ from r²SCAN, by the DFT code, on the structure that r²SCAN relaxed in the DFT code, with the screening's full dependence on frequency and without spin–orbit coupling or phonons."], "by_quantity": ["band gap, least direct gap: G₀W₀ from r²SCAN"], "in_general": "One step of many-body perturbation theory corrects a starting functional's band edges for screened exchange and correlation. Excitons, phonons and spin–orbit coupling, which usually lower absorption edges, are left out. Started from r²SCAN it averaged 0.1 eV above 24 simple solids' measured gaps, and started from HSE06 0.3, scattering by 0.2. Those tests extrapolated the basis, where this calculation takes the DFT code's correction for it, and their errors needn't hold where compact d or f levels form a band edge. The DFT code calculates the quasiparticle levels. Our own scripts extrapolate them in k-points, apply the DFT code's correction for the incomplete basis, interpolate the corrections onto the crystal's denser bands, and for heavy atoms may estimate spin–orbit coupling from its effect in r²SCAN."}, "notes": ["G₀W₀ from r²SCAN, by the DFT code, on the structure that r²SCAN relaxed in the DFT code, with the screening's full dependence on frequency and without spin–orbit coupling or phonons."], "caution": "Some of these results are doubtful; see the notes after them.", "values": {"band_gap_by_G₀W₀_from_r²SCAN_in_eV": 4.59, "least_direct_gap_by_G₀W₀_from_r²SCAN_in_eV": 4.63, "excess_of_the_least_direct_gap_over_the_band_gap_by_G₀W₀_from_r²SCAN_in_eV": 0.04}, "structure": {"origin_choice": 2, "cell": {"a": 10.095}, "sites": [["Y", "16c", 0, 0, 0], ["Ti", "16d", 0.5, 0.5, 0.5], ["O", "8a", 0.125, 0.125, 0.125], ["O", "48f", 0.4204, 0.125, 0.125]], "relaxed_in": "r²SCAN", "starting_structure": "a measured one from the Crystallography Open Database"}, "notes_on_the_results": {"notes": ["Band gap by G₀W₀: 4.59 eV, indirect, from X to Γ. The least direct gap is 4.63 eV, at Γ. Other k-points, in another valley or along a flat band, lie so near an edge in energy that whether the gap is direct is too close to tell. Taken at face value, the valence band is 0.04 eV lower at Γ than at X.", "In r²SCAN, G₀W₀'s two edge states lie 3.28 eV apart. The quasiparticles' weights Z are 0.74 at the top and 0.74 at the bottom.", "Convergence: 27 k-points, with the screening and the empty bands cut off at 100 eV, give an unconverged 4.68 eV between the final edge states. Extrapolating the mesh, from 8 and 27 points, changes that by +0.02 eV. The DFT code's own correction for the incomplete basis, taken from two further runs on that finer mesh, one without it and one with it and with the program's own choice of bands and screening cutoff, changes those states' separation by −0.11 eV. An edge lies between the mesh's points, where the correction is interpolated. The numerical error is about ±0.25 eV, mostly from the basis. That error's share from the basis isn't measured for this crystal, but is taken as 40% of the correction, and at least 0.25 eV.", "The compact d levels of Ti converge very slowly with the basis in GW, so where they form a band edge, the gap rests on the DFT code's correction for that basis, and may be off by a few tenths of an eV. But its accuracy isn't established for Ti, where the error may be larger. Spin–orbit coupling changes r²SCAN's gap by under 0.02 eV."], "on_the_method": {"caveats": ["The compact d levels of Ti converge very slowly with the basis in GW, so where they form a band edge, the gap rests on the DFT code's correction for that basis, and may be off by a few tenths of an eV. But its accuracy isn't established for Ti, where the error may be larger.", "An edge lies between the mesh's points, where the correction is interpolated. The numerical error is about ±0.25 eV, mostly from the basis. That error's share from the basis isn't measured for this crystal, but is taken as 40% of the correction, and at least 0.25 eV."], "uncertainty_of_the_calculation": {"band gap": "0.25 eV"}}}, "run_times": {"this_calculation": ["G₀W₀@r²SCAN quasiparticle energies with their ground state, 2 runs (22 atoms, 672 bands, 100 eV screening cutoff): 2.9 min (2×2×2 k-mesh) and 7.1 min (3×3×3 k-mesh) on 4 vCPUs (AMD EPYC).", "G₀W₀@r²SCAN quasiparticle energies without the basis correction, with their ground state (22 atoms, 3×3×3 k-mesh, 672 bands, 100 eV screening cutoff): 41 s on 4 vCPUs (Intel Xeon).", "G₀W₀@r²SCAN quasiparticle energies with the basis correction, with their ground state (22 atoms, 3×3×3 k-mesh, 502 bands, 100 eV screening cutoff): 49 s on 4 vCPUs (Intel Xeon).", "r²SCAN single point with band energies (22 atoms, 4×4×4 k-mesh, bands at 3 k-points): 8 s on 4 vCPUs (AMD EPYC).", "r²SCAN+SOC single point with band energies (22 atoms, 4×4×4 k-mesh, with a search for the band edges over many further k-points): 62 s on 16 vCPUs (AMD EPYC).", "Together these used 63 vCPU-minutes."]}}